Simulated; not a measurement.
{"formula": "YMnNiP2", "space_group": "I-4m2", "property": "magnetic moments under pressure", "method": {"name": "r²SCAN, from cells of slightly less and more volume with the shape and atoms relaxed, at 0 K", "program": "dft", "known_error": "In our tests of r²SCAN on three strongly magnetic metals, the net moment's fall with pressure was within 12% of the measured one in two of them, but three times too small in YFe₂, and in 29 crystals whose d ln m/d ln V was 1 or more, another meta-GGA found no magnetic order in half, and typically differed by a factor of two in the rest."}, "notes": ["The remaining notes are on the crystal's structure and ground state.", "r²SCAN can give a metal moments that are too large, or that the real one lacks, and can choose the wrong order."], "structure": {"cell": {"a": 3.853, "c": 9.999}, "sites": [["Y", "2a", 0, 0, 0], ["Mn", "2c", 0, 0.5, 0.25], ["Ni", "2d", 0, 0.5, 0.75], ["P", "4e", 0, 0, 0.3783]], "relaxed_in": "r²SCAN", "starting_structure": "a calculated one from the Alexandria database"}, "values": {"log_moment_slope_with_log_volume": 1.19, "hydrostatic_bulk_modulus_GPa": 104}, "ground_state": {"method": "r²SCAN", "program": "dft", "energy_above_hull_meV_per_atom": 154, "magnetic_order": "antiferromagnetic"}, "notes_on_the_results": {"notes": ["With 2% less and more volume (steps of 0.02 in ln V), and the shape and atoms relaxed, in the same magnetic order, the pressure changes by +2.23 and −1.91 GPa, which is a bulk modulus of 104 GPa. Each 1% of volume changes a by 0.21% and c by 0.58%.", "The integral of the spin density's size, which is 0.79 μB per atom, changes by −2.50% when squeezed and by +2.27% when stretched, so d ln m/d ln V is 1.19."]}, "run_times": {"this_property": ["r²SCAN relaxation in a fixed cell, 7 runs (10 atoms, 588 k-points, spin-polarised): from 18 s (3 steps) to 44 s (2 steps) on 16 vCPUs, summing to 3.8 min."]}}